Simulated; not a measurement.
{"formula": "Sc4Mg3In", "space_group": "I4/mmm", "property": "optical response and colour of a metal", "method": {"name": "r²SCAN", "program": "dft", "known_error": "In our tests on 21 metals, its reflectance near 633 nm missed the measured one by 4 percentage points in the median, but by 19 to 28 in copper, TiN and AuAl₂, and in an earlier test by 38 in VN."}, "notes": ["The spectrum is that of independent particles, without local fields or spin–orbit coupling. The free electrons' damping isn't calculated, but taken as 0.1 eV. The transitions between bands are smeared by 0.1 eV, and their lifetimes, which would smooth peaks and dips, are left out.", "A reflectance is a flat surface's at normal incidence, and the colour is that of its mirror reflection in daylight. They and ε are means over polarisations. The film is free-standing and has that mean ε, and the sunlight is AM1.5G. The sphere is far smaller than the wavelength, and a value for a range is a mean over photon energy.", "These are the figures of the magnetic order that is given, and can change much with that order. The plasma energy and colour can be far off if the moments are false.", "The lowest plasmon is taken as the first energy at which ε₁ rises through zero with an ε₂ under 2, or under 5 if that zero is sharp. The strongest peak of energy loss can lie far higher. Over 8 eV ε₁ often grazes zero, so the plasmon can be many eV wide, and another zero could have counted. Its energy hasn't been tested against measurement."], "caution": "The crystal's structure or ground state is in some doubt; see the notes after the results.", "values": {"unscreened_plasma_energy_of_free_electrons_eV": 2.44, "polarisation_of_plasmon_and_onset": "none, as they are those of the mean ε", "lowest_plasmon_eV": 12.22, "interband_onset_eV": null, "reflectance_percent": {"450 nm": 53, "550 nm": 55, "633 nm": 55, "650 nm": 56}, "permittivity_at_633_nm": {"ε1": -2.6, "ε2": 19}, "interband_ε2": {"0.5 eV": 45, "0.75 eV": 25, "1 eV": 23, "1.25 eV": 25, "1.5 eV": 24, "2 eV": 18, "3 eV": 8.0, "5 eV": 9.0}, "plasmonic_quality_−ε1/ε2_at_633_nm": 0.14, "colour_CIELAB": {"L*": 79, "a*": -1, "b*": 2, "C*": 2}, "sunlight_absorbed_by_an_opaque_piece_percent": 44, "daylight_through_a_10_nm_film_percent": 27, "width_of_hyperbolic_range_eV": 0.0, "absorption_of_a_small_sphere_in_water_um2_per_um3": {"400 to 700 nm": 22, "700 to 1350 nm": 5.8}, "mean_interband_ε2_from_800_to_2500_nm": 26}, "structure": {"cell": {"a": 4.999, "c": 14.58}, "sites": [["Sc", "8g", 0, 0.5, 0.1267], ["Mg", "2a", 0, 0, 0], ["Mg", "4e", 0, 0, 0.2478], ["In", "2b", 0, 0, 0.5]], "relaxed_in": "r²SCAN", "starting_structure": "a guess, made by putting other elements into another crystal's structure, and relaxing or resizing it with learned potentials"}, "ground_state": {"method": "r²SCAN", "program": "dft", "energy_above_hull_meV_per_atom": 4, "magnetic_order": "antiferromagnetic"}, "notes_on_the_results": {"notes": ["The mean ε₁ first rises through zero at 0.92 eV, but with an ε₂ of 24 that is too damped to count as a plasmon. The lowest zero that is sharp, or has little loss, is the plasmon at 12.22 eV.", "Up to 8 eV, the mean ε₂ of the transitions between bands has a local peak of 9.9 at 4.7 eV. It is already over 1 at 0.3 eV, the lowest energy that is looked at, so no onset is given. A clear window, in which it stays under 1 just above the plasmon, is looked for only where the plasmon lies under 5 eV.", "Between 0.5 and 5 eV, a small sphere of it in water absorbs with its most prominent peak at 3.64 eV, where its cross-section for each volume is 55 μm² per μm³ and ε is −1.3 + 5.7i for the polarisation that absorbs most. The sphere's plasmon needs ε₁ near −3.5 and a small ε₂.", "From 3.60 eV to 3.86 eV, ε₁ is negative for one polarisation and positive for another, and that is the widest of several such stretches. But to count as hyperbolic it has to be larger in size than ε₂ in both, and no such range is 0.05 eV wide. Within that stretch it comes nearest at 3.77 eV, where ε is −0.53 + 5.4i across c and 0.55 + 6.2i along c.", "The remaining notes are on the crystal's structure and ground state.", "DFT often gives a metal weak moments that the real one lacks, so this one's may not be real."]}, "run_times": {"this_property": ["r²SCAN single point with independent-particle optics (8 atoms, 512 k-points, 117 bands, k·p interpolation between the k-points, spin-polarised): 2.8 min on 4 vCPUs (AMD EPYC)."]}}